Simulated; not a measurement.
{"formula": "TaNb5W6", "space_group": "Immm", "property": "orbital make-up of the electronic states", "method": {"name": "r²SCAN, with Löwdin's projections of the states", "program": "our DFT code", "known_error": "In our tests on 61 crystals, our DFT code and VASP agreed within 0.05 eV on a centre and 1 point on a share nine times in ten, but another choice of orbitals often changes a share by 10 to 60% of itself, and typically moves a centre by 0.1 eV, or by 0.3 for an early metal's d and 0.7 for a metal's p."}, "notes": ["Our DFT code projects the states on free atoms' orbitals, made orthogonal by Löwdin's method, and our own script averages over energy, so counts and shares are approximate.", "A shell's centre is the mean energy of the middle 80% of its filled states, over all its element's atoms, and its marks are the means around their 10% and 90% points. Its count includes its share of the bonds, so a formally empty shell has one too.", "Energies are from the Fermi level, and states are counted down to −17 eV. A shell may have gaps between its marks, so its centre is a mean and needn't be a level. Weight in a distant band can pull a mark far out, and the centre too.", "Densities of states are of both spins, and are converged to about 5%, except beside narrow peaks and in dips. Those at the Fermi level are averaged over about 0.1 eV, so beside a steep edge they take in its tail.", "The rest of the states lies in shells that aren't named, such as most elements' outer s, or in no orbital, as between the atoms. Most metals' empty p shells aren't projected on, so their neighbours' counts and shares take in part of that weight.", "These states are calculated without spin–orbit coupling, which would split Ta 5d and W 5d."], "values": {"filled_shells": {"Ta 5d": {"electrons_per_atom": 4.0, "centre_eV": -2.12, "lower_mark_eV": -4.2, "upper_mark_eV": -0.5}, "Nb 4d": {"electrons_per_atom": 4.3, "centre_eV": -2.12, "lower_mark_eV": -4.2, "upper_mark_eV": -0.5}, "W 5d": {"electrons_per_atom": 4.9, "centre_eV": -1.99, "lower_mark_eV": -3.9, "upper_mark_eV": -0.5}}, "states_at_the_fermi_level_per_eV_per_atom": 0.63, "mean_states_per_eV_per_atom_in_ranges_from_the_fermi_level": {"−1.5 to 0 eV": 1.27, "−0.3 to 0 eV": 0.89, "0 to 0.3 eV": 0.48, "0 to 1.5 eV": 0.41}, "shares_at_the_fermi_level_percent": {"W 5d": 47, "Nb 4d": 29, "Ta 5d": 6, "the rest": 18}, "states_at_the_fermi_level_per_eV_per_atom_of_its_element": {"Ta 5d": 0.47, "Nb 4d": 0.45, "W 5d": 0.59}}, "structure": {"cell": {"a": 4.562, "b": 6.453, "c": 13.682}, "sites": [["Ta", "2a", 0, 0, 0], ["Nb", "2d", 0.5, 0, 0.5], ["Nb", "4i", 0, 0, 0.3332], ["Nb", "4j", 0.5, 0, 0.166], ["W", "4h", 0, 0.2496, 0.5], ["W", "8l", 0, 0.2502, 0.1668]], "relaxed_in": "r²SCAN", "starting_structure": "a calculated one from the Alexandria database"}, "ground_state": {"method": "r²SCAN", "program": "our DFT code", "energy_above_hull_meV_per_atom": 24, "magnetic_order": "none"}, "notes_on_the_results": {"notes": ["Within 1.5 eV of the Fermi level the density of states, per eV and atom and averaged over about 0.1 eV, is highest (1.79) at −0.80 eV. It stays above half of that from −2.38 to −0.12 eV, which reaches beyond those 1.5 eV. Within 1.5 eV of the Fermi level it is lowest (0.34) at +1.40 eV."]}, "run_times": {"this_property": ["Our DFT code, r²SCAN single point with density of states (12 atoms, 8×8×8 k-mesh, 15×15×15 k-mesh for the density of states): 49 s on 16 vCPUs (AMD EPYC)."]}}